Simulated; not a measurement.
{"formula": "Sr2TbCu2GaO7", "space_group": "Ima2", "property": "lattice thermal conductivity", "of": {"temperature_K": 600}, "method": {"name": "the phonons' Boltzmann equation with three-phonon, four-phonon and isotope scattering but none by spins, and wave-like tunnelling between branches, on forces from r²SCAN", "program": "Our DFT code, phono3py 4.13 and FourPhonon 1.3, with our own scripts for the force constants", "known_error": "In our test of r²SCAN near 300 K on 7 crystals with such strongly damped phonons, it was typically a factor of 1.4 from the measured value, and mostly too low. None of those was a metal or a magnet, or held hydrogen."}, "notes": ["The crystal is taken as perfectly ordered, and any mixing of its elements on one kind of site, as in a solid solution, would usually lower the conductivity, and greatly if their masses differ widely.", "The conductivity is a mean over directions, for the perfect lattice as it is at 0 K, whether or not that survives to this temperature.", "The force constants were fitted to the forces in 70 randomly displaced supercells, with Born charges found by perturbation theory in our DFT code with PBEsol+U, on the crystal as relaxed in that, with a U of 7 eV on Cu.", "The forces are those of the antiferromagnetic state that was calculated, at 0 K. Heat that the spins carry is left out, and so is their scattering of phonons. That scattering would lower the lattice's part, above all where the spins are disordered. In our test at 300 K, MnF₂, MnO and MnTe, and NiO and Fe₂O₃ with a U, came out at 0.7 to 1.4 times their measured conductivities, but Cr₂O₃ at 3.4 times.", "The strongest bonds set the cubic forces' share, which says little of a loosely held atom.", "The carriers' medians are weighted by the heat that each mode carries, and that of the free path needn't be the product of the other two. These medians follow whichever modes still carry the heat, so more scattering can raise them.", "Branches are counted from the lowest at each wavevector.", "The phonons' mesh has 294 wavevectors, and a listed mode's share of the heat is that of all its equivalent wavevectors together. The modes nearest Γ also stand for the longer waves that the mesh misses, so their shares, and those of the lowest frequencies, depend on the mesh. The four-phonon rates are sampled at random, so the lifetime and share of a mode that is scattered mostly that way can be far off.", "Tunnelling between branches is in the conductivity, and is left out of the shares of the heat and of the medians.", "The 4f levels of Tb, which scatter phonons and hold heat in a real crystal, are left out.", "The heat capacity and the diffusivity too are the vibrations' alone.", "Wavevectors q are in the reciprocal axes of the conventional cell. After ≡ comes the shortest equivalent one.", "Our tests of these vibrations against measurement had no crystal with a partly filled 4f shell in the core.", "The remaining notes are on the crystal's structure and ground state.", "Tb is calculated as trivalent, with its 4f electrons held in the core, so their moment and levels are left out. Its PAW file is pslibrary's, regenerated with an added f projector that was set by agreement with VASP.", "Tb's filled 4f level can really lie above the anions' bands, and narrow the gap greatly.", "r²SCAN can choose the wrong magnetic order, or give one to a crystal that really has none."], "caution": "Some of these results are doubtful; see the notes after them.", "structure": {"cell": {"a": 22.905, "b": 5.469, "c": 5.374}, "sites": [["Sr", "8c", 0.151, 0.0155, 0], ["Tb", "4a", 0, 0, 0.0025], ["Cu", "8c", 0.0715, 0.5007, 0.0029], ["Ga", "4b", 0.25, 0.57, 0.9603], ["O", "4b", 0.25, 0.6176, 0.6104], ["O", "8c", 0.0624, 0.2473, 0.2503], ["O", "8c", 0.0647, 0.7518, 0.7548], ["O", "8c", 0.1761, 0.042, 0.5244]], "relaxed_in": "r²SCAN", "starting_structure": "a calculated one from the Materials Project"}, "values": {"conductivity_W_per_m_K": 1.9, "conductivity_by_axis_W_per_m_K": {"a": 1.4, "b": 2.0, "c": 2.3}, "isotopically_pure_conductivity_W_per_m_K": 1.9, "conductivity_in_100_nm_grains_W_per_m_K": 1.7, "conductivity_by_axis_within_one_100_nm_grain_W_per_m_K": {"a": 1.2, "b": 1.9, "c": 2.1}, "frequency_below_which_heat_is_carried_in_100_nm_grains_cm-1": {"50%": 72, "90%": 485}, "percent_of_heat_by_the_lowest_three_branches_in_100_nm_grains": 47, "lattice_thermal_diffusivity_mm2_per_s": 0.62, "isochoric_heat_capacity_MJ_per_m3_K": 3.03, "heat_carriers": {"median_free_path_nm": 4.6, "median_speed_km_per_s": 2.6, "median_lifetime_ps": 2.1, "percent_of_heat_capacity_that_carries_half_the_heat": 1.2}, "frequency_below_which_heat_is_carried_cm-1": {"50%": 66, "90%": 461}, "percent_of_heat_by_frequency_cm-1": {"0 to 100": 64, "100 to 200": 12, "200 to 300": 9, "300 to 400": 3, "400 to 500": 3, "500 to 600": 6, "over 600": 2}, "percent_of_heat_by_branch": {"1": 17, "2": 20, "3": 16, "4": 4, "5": 5, "6": 1, "7 to 78": 37}, "modes_that_carry_the_most_heat": [{"branch": 3, "at": "q = (1/3, 0, 0)", "equivalent_wavevectors": 2, "frequency_cm-1": 26, "speed_km_per_s": 5.2, "lifetime_ps": 21, "percent_of_heat": 3.8}, {"branch": 3, "at": "q = (1/3, 0, 1/7)", "equivalent_wavevectors": 4, "frequency_cm-1": 58, "speed_km_per_s": 5.2, "lifetime_ps": 4.2, "percent_of_heat": 2.9}, {"branch": 2, "at": "q = (1/3, 0, 0)", "equivalent_wavevectors": 2, "frequency_cm-1": 15, "speed_km_per_s": 3.0, "lifetime_ps": 36, "percent_of_heat": 2.2}, {"branch": 3, "at": "q = (0, 0, 1/7)", "equivalent_wavevectors": 2, "frequency_cm-1": 54, "speed_km_per_s": 5.4, "lifetime_ps": 4.7, "percent_of_heat": 2.1}, {"branch": 1, "at": "q = (1/3, 0, 0)", "equivalent_wavevectors": 2, "frequency_cm-1": 14, "speed_km_per_s": 2.8, "lifetime_ps": 35, "percent_of_heat": 1.8}, {"branch": 2, "at": "q = (1/3, 1/7, 0)", "equivalent_wavevectors": 4, "frequency_cm-1": 32, "speed_km_per_s": 3.2, "lifetime_ps": 7.4, "percent_of_heat": 1.8}, {"branch": 2, "at": "q = (1/3, 0, 1/7)", "equivalent_wavevectors": 4, "frequency_cm-1": 32, "speed_km_per_s": 3.1, "lifetime_ps": 7.3, "percent_of_heat": 1.8}, {"branch": 3, "at": "q = (1/3, 1/7, 0)", "equivalent_wavevectors": 4, "frequency_cm-1": 53, "speed_km_per_s": 4.2, "lifetime_ps": 4.1, "percent_of_heat": 1.8}], "heat_capacity_weighted_anharmonic_linewidth_percent_of_frequency": 6.8, "cubic_forces_at_classical_thermal_displacements_percent_of_harmonic": 26, "four_phonon_percent_of_heat_carrying_phonons_scattering": 16, "tunnelling_percent_of_conductivity": 37}, "ground_state": {"method": "r²SCAN", "program": "our DFT code", "energy_above_hull_meV_per_atom": 0, "magnetic_order_without_4f_moments": "antiferromagnetic"}, "notes_on_the_results": {"notes": ["The conductivity would be 13% higher without four-phonon scattering, and unchanged in the relaxation-time approximation.", "Our own correction for the longest sound waves, which phono3py's mesh samples poorly, gives 7% of the conductivity.", "The grains' walls are taken to scatter every phonon. The conductivity in grains includes 0.70 W/(m K) of tunnelling, which was calculated again with the walls' scattering added to the modes' widths. The values by axis within one grain include tunnelling.", "Tunnelling isn't calculated again for the mean values without four-phonon scattering and with one isotope of each element, but is held at 0.70 W/(m K).", "By the fitted force constants, the lowest optical mode at Γ is 73 cm⁻¹, moving the atoms mostly along b, with 42% of its kinetic energy on Tb, 25% on Sr, 16% on Ga and 11% on O; and the lowest mode of the waves that double the cell, at the zone-boundary point q = (0, 0, 1) ≡ (1, 0, 0), is 36 cm⁻¹, moving the atoms mostly along c, with 43% of its kinetic energy on Tb, 25% on Cu, 18% on Sr and 14% on O. Under 40 cm⁻¹ the fit can be off by tens of cm⁻¹, and can hide a weak instability. A mode can be low because its atoms are heavy, so these shares needn't show which atom is held most loosely.", "At 600 K its phonons are strongly damped. Heat then also shifts their frequencies, which is left out, and can change the value by a third or more.", "A separate calculation of its harmonic spectrum, by frozen waves, found no imaginary mode at its own wavevectors.", "The remaining notes are on the crystal's structure and ground state.", "Without a U, the gap in r²SCAN of a compound with moments on an open d shell can be several times too narrow."]}, "run_times": {"this_property": ["Drawing of randomly displaced supercells: 3 s on 4 vCPUs (AMD EPYC).", "Our DFT code, r²SCAN single point, 74 runs (spin-polarised): from 28 s (130 atoms, 3 k-points) to 5.3 min (130 atoms, 20 k-points) on 16 vCPUs, summing to 2.2 h.", "Our DFT code, PBEsol+U single point, 2 runs (26 atoms, 25 k-points, spin-polarised): 47 s to 2.5 min each on 4 vCPUs.", "Our DFT code, PBEsol+U single point (26 atoms, 147 k-points, spin-polarised): 2.5 min on 16 vCPUs (Intel Xeon).", "Our DFT code, PBEsol+U search for the lowest filling of the orbitals (26 atoms, 9 k-points, spin-polarised, light settings): 2.3 min on 4 vCPUs (Intel Xeon).", "Our DFT code, PBEsol+U relaxation (26 atoms, 25 k-points, spin-polarised, 8 steps): 2.7 min on 16 vCPUs (Intel Xeon).", "Our DFT code, PBEsol+U single point with band energies, 3 runs (26 atoms, 147 k-points, spin-polarised): from 89 s (bands at 46 k-points) to 5.4 min (bands at 155 k-points) on 16 vCPUs, summing to 9.9 min.", "Our DFT code, PBEsol+U DFPT permittivity and Born charges with their ground state (26 atoms, 64 k-points, spin-polarised): 29 min on 32 vCPUs (Intel Xeon).", "phono3py and FourPhonon, phonon Boltzmann transport with three-phonon scattering and randomly sampled four-phonon processes, after a fit of force constants to given forces (26 atoms, 294 three-phonon q-points): 11 min on 16 vCPUs (AMD EPYC).", "Together these used 59 vCPU-hours."]}}